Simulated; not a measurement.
{"material": "amorphous Sr₀.₈Si₀.₂O₁.₂ on Si", "family": "amorphous insulators on silicon, germanium and other cubic channels", "design": {"channel": "Si", "host": "Sr", "guest": "Si", "share": 0.2, "nitrogen": 0}, "what": "one cell of amorphous Sr₀.₈Si₀.₂O₁.₂", "formula": "Sr36O54Si9", "method": "Quenched from the melt with the learned potential PET-MAD, which also gave the vibrations, and relaxed with its cell in r²SCAN (our DFT code). The gap with vibrations is from one snapshot, so its difference from the gap at rest is noisy. A gap is at Γ. It passes over one filled level for every 20 anions, and up to as many empty ones that are spread over fewer than ten atoms. Our DFT code is version 0.2.0, and VASP is version 6.6.1, in our patched build r10. PET-MAD gives forces in two ways, as the gradient of its energy and by a quicker direct prediction, which needn't agree with it. This cell was quenched with the gradient, and the glasses in the method's own check against measurements with the direct forces. The optical permittivity is from r²SCAN in VASP.", "check_against_measurements": {"summary": "This method failed its check, against internal photoemission from one group on 12 channels and photoemission from seven groups on silicon. Between channels, a change in the insulator's conduction edge over the channel's valence edge was 0.68 eV off (root mean square), where 0.5 was allowed and predicting no change gives 0.70. A change of insulator was 0.69 eV off for electrons, against 0.64, and 0.87 for holes, against 0.92. Without silica, both were about twice as far off as predicting no change. Against internal photoemission, the conduction edges of insulators other than silica lay 0.5 eV too low on silicon, on average, and 0.5 eV too high on germanium. Barriers for holes were 0.7 eV too high on average, and Al₂O₃'s and HfO₂'s on silicon 0.9 to 2.3 eV too high. Nine of the alloy channels weren't compared, SiGe among them. The channel's gap, which the barrier for electrons subtracts, is unchecked, as are the density, the permittivity and the bonds.", "properties": {}}, "caveats": ["By our own rule, a cell is partly crystallised if its cations' strongest Bragg peak is over half a perfect crystal's. Glassy ones have 0.15 to 0.4 of it, and some lie between.", "The hybrid's gaps of these glasses can miss those of real films by about 2 eV either way. Silica's is 9.9 eV against a measured 8.9 (Afanas'ev and Stesmans, 2000)."], "quench_ps": 13.8, "partly_crystallised": false, "density_g_cm3": 3.986, "optical_permittivity_zz": 2.935, "gap_ev": {"r2scan": 3.098, "hse06": 4.065, "dielectric_dependent_pbe0": 5.571, "dielectric_dependent_pbe0_with_vibrations": 5.32}, "cations": {"Si": {"anions_around": 4.0, "median_bond_angstrom": 1.639}, "Sr": {"anions_around": 5.556, "median_bond_angstrom": 2.521}}, "largest_force_left_ev_angstrom": 0.019, "structure_from_learned_potential": {"lattice_angstrom": [[12.101, 0.0, 0.0], [0.0, 12.101, 0.0], [0.0, 0.0, 12.101]], "sites_fractional": [["O", 0.1959, 0.3294, 0.9586], ["Si", 0.4607, 0.8582, 0.7536], ["Sr", 0.015, 0.3619, 0.7626], ["O", 0.1495, 0.8254, 0.9138], ["O", 0.0811, 0.467, 0.1615], ["Sr", 0.7646, 0.9149, 0.7693], ["O", 0.7446, 0.3583, 0.9096], ["Si", 0.6053, 0.1842, 0.4683], ["Sr", 0.0296, 0.9899, 0.0913], ["O", 0.2209, 0.1603, 0.5189], ["Sr", 0.6941, 0.7052, 0.3062], ["O", 0.7608, 0.7358, 0.9182], ["Sr", 0.3554, 0.2633, 0.4226], ["O", 0.6887, 0.1097, 0.7937], ["O", 0.2149, 0.894, 0.1107], ["Sr", 0.1365, 0.5228, 0.978], ["O", 0.9809, 0.2789, 0.2845], ["O", 0.1009, 0.0982, 0.2525], ["Sr", 0.8473, 0.1633, 0.6067], ["O", 0.5505, 0.2934, 0.9944], ["Sr", 0.5327, 0.1032, 0.9174], ["Sr", 0.8938, 0.4392, 0.2062], ["O", 0.8411, 0.8284, 0.2537], ["O", 0.5983, 0.5057, 0.983], ["Sr", 0.8314, 0.9377, 0.4158], ["O", 0.3199, 0.9304, 0.3726], ["O", 0.1365, 0.874, 0.635], ["O", 0.7044, 0.3642, 0.1308], ["Sr", 0.8644, 0.6577, 0.544], ["Sr", 0.633, 0.3023, 0.739], ["Si", 0.4732, 0.5999, 0.3859], ["Sr", 0.3464, 0.765, 0.22], ["O", 0.4072, 0.5891, 0.5033], ["O", 0.489, 0.7351, 0.3726], ["O", 0.6566, 0.021, 0.0678], ["O", 0.4903, 0.1342, 0.5166], ["O", 0.54, 0.9989, 0.2514], ["Sr", 0.7798, 0.5475, 0.8375], ["O", 0.7205, 0.5483, 0.6463], ["O", 0.6866, 0.0822, 0.4307], ["O", 0.5877, 0.817, 0.1236], ["Sr", 0.8169, 0.1581, 0.9324], ["Si", 0.2108, 0.2073, 0.9034], ["O", 0.9593, 0.1075, 0.4186], ["Sr", 0.001, 0.715, 0.2846], ["Sr", 0.1513, 0.28, 0.1518], ["Si", 0.9767, 0.1444, 0.2903], ["O", 0.2238, 0.409, 0.4688], ["Sr", 0.0707, 0.2935, 0.4771], ["Sr", 0.7488, 0.4316, 0.4846], ["O", 0.4108, 0.5537, 0.2751], ["Sr", 0.5129, 0.9375, 0.4408], ["O", 0.9913, 0.8182, 0.4806], ["O", 0.4076, 0.8088, 0.6396], ["Sr", 0.3012, 0.9632, 0.9321], ["Sr", 0.217, 0.5128, 0.3034], ["O", 0.1941, 0.6998, 0.3309], ["O", 0.0324, 0.7716, 0.0853], ["O", 0.9339, 0.9726, 0.6292], ["O", 0.1704, 0.2057, 0.7757], ["Sr", 0.3261, 0.0545, 0.2165], ["Sr", 0.7919, 0.8644, 0.0703], ["O", 0.92, 0.3527, 0.5861], ["Sr", 0.9586, 0.743, 0.8894], ["O", 0.7148, 0.7885, 0.4912], ["Si", 0.557, 0.9486, 0.1284], ["O", 0.594, 0.541, 0.3927], ["Sr", 0.2797, 0.7691, 0.4877], ["Si", 0.0042, 0.8571, 0.6101], ["Sr", 0.0449, 0.0408, 0.7927], ["Si", 0.161, 0.7869, 0.0458], ["Sr", 0.5668, 0.7097, 0.9497], ["Sr", 0.2428, 0.7205, 0.7715], ["O", 0.3409, 0.172, 0.904], ["O", 0.5895, 0.8199, 0.7582], ["O", 0.6744, 0.2605, 0.5547], ["Sr", 0.3496, 0.1495, 0.6757], ["Sr", 0.5074, 0.3845, 0.2158], ["O", 0.2685, 0.5316, 0.8041], ["O", 0.4401, 0.3273, 0.7196], ["Sr", 0.6894, 0.1476, 0.2296], ["O", 0.9286, 0.1922, 0.7855], ["O", 0.4013, 0.7958, 0.8593], ["O", 0.9038, 0.9653, 0.9274], ["O", 0.4342, 0.9886, 0.7706], ["Si", 0.6526, 0.3824, 0.0056], ["Sr", 0.3244, 0.4603, 0.6284], ["O", 0.9465, 0.7675, 0.6926], ["O", 0.2397, 0.681, 0.0589], ["O", 0.9744, 0.5406, 0.8668], ["Sr", 0.3907, 0.3888, 0.8978], ["O", 0.8594, 0.5697, 0.3532], ["O", 0.3343, 0.2678, 0.228], ["Sr", 0.582, 0.6845, 0.5946], ["Sr", 0.1448, 0.0047, 0.4468], ["O", 0.4432, 0.9755, 0.0623], ["O", 0.8857, 0.0955, 0.2034], ["O", 0.1437, 0.114, 0.9772], ["O", 0.5774, 0.2616, 0.3592]]}, "structure_after_r2scan": {"lattice_angstrom": [[12.33, 0.356, -0.272], [0.356, 11.952, -0.116], [-0.272, -0.116, 12.09]], "sites_fractional": [["O", 0.1648, 0.3256, 0.9547], ["Si", 0.4578, 0.8691, 0.7395], ["Sr", 0.0216, 0.361, 0.7672], ["O", 0.1426, 0.8244, 0.9132], ["O", 0.0711, 0.4758, 0.1757], ["Sr", 0.7467, 0.9205, 0.7777], ["O", 0.7135, 0.351, 0.9012], ["Si", 0.6133, 0.1885, 0.4701], ["Sr", 0.0316, 0.9828, 0.0887], ["O", 0.2216, 0.1641, 0.5067], ["Sr", 0.7002, 0.705, 0.3125], ["O", 0.7601, 0.7445, 0.9178], ["Sr", 0.3587, 0.2573, 0.4206], ["O", 0.6725, 0.103, 0.8154], ["O", 0.2189, 0.8877, 0.1069], ["Sr", 0.1183, 0.5257, 0.9918], ["O", 0.9675, 0.2781, 0.276], ["O", 0.0965, 0.098, 0.2482], ["Sr", 0.8677, 0.1691, 0.594], ["O", 0.5271, 0.3235, 0.0038], ["Sr", 0.5203, 0.1118, 0.9327], ["Sr", 0.8819, 0.4457, 0.2051], ["O", 0.847, 0.8181, 0.2579], ["O", 0.6142, 0.5261, 0.9949], ["Sr", 0.8402, 0.9322, 0.4209], ["O", 0.3254, 0.9377, 0.3603], ["O", 0.1556, 0.8785, 0.6184], ["O", 0.7034, 0.3531, 0.126], ["Sr", 0.8806, 0.6563, 0.5521], ["Sr", 0.6117, 0.2758, 0.7328], ["Si", 0.4846, 0.6009, 0.3929], ["Sr", 0.35, 0.7629, 0.2221], ["O", 0.421, 0.5935, 0.5092], ["O", 0.4931, 0.7371, 0.377], ["O", 0.6486, 0.0216, 0.0745], ["O", 0.5069, 0.1451, 0.5282], ["O", 0.53, 0.0113, 0.2473], ["Sr", 0.7705, 0.5417, 0.8453], ["O", 0.741, 0.5639, 0.6494], ["O", 0.6937, 0.0831, 0.4297], ["O", 0.6046, 0.8167, 0.138], ["Sr", 0.8136, 0.1652, 0.9349], ["Si", 0.1981, 0.1972, 0.9135], ["O", 0.9607, 0.1065, 0.4119], ["Sr", 0.0098, 0.702, 0.2861], ["Sr", 0.1368, 0.28, 0.153], ["Si", 0.9722, 0.142, 0.2838], ["O", 0.2327, 0.4133, 0.465], ["Sr", 0.0772, 0.3069, 0.4618], ["Sr", 0.7599, 0.4361, 0.4936], ["O", 0.4211, 0.5511, 0.2825], ["Sr", 0.5179, 0.9445, 0.4384], ["O", 0.0006, 0.8058, 0.4776], ["O", 0.4409, 0.86, 0.6057], ["Sr", 0.2986, 0.9511, 0.9238], ["Sr", 0.2319, 0.5124, 0.2996], ["O", 0.2057, 0.705, 0.3297], ["O", 0.0429, 0.761, 0.0821], ["O", 0.944, 0.9621, 0.627], ["O", 0.1685, 0.1792, 0.7825], ["Sr", 0.3227, 0.0536, 0.2021], ["Sr", 0.7942, 0.8696, 0.078], ["O", 0.9375, 0.3523, 0.5818], ["Sr", 0.9512, 0.7438, 0.8865], ["O", 0.7265, 0.7941, 0.4977], ["Si", 0.5576, 0.9468, 0.1321], ["O", 0.6073, 0.5462, 0.4052], ["Sr", 0.3005, 0.7777, 0.4871], ["Si", 0.0269, 0.8513, 0.6036], ["Sr", 0.0343, 0.0319, 0.8004], ["Si", 0.1659, 0.7802, 0.0422], ["Sr", 0.5686, 0.725, 0.9512], ["Sr", 0.208, 0.7112, 0.7639], ["O", 0.3278, 0.1719, 0.9355], ["O", 0.5824, 0.8212, 0.7691], ["O", 0.6863, 0.2646, 0.5554], ["Sr", 0.3368, 0.1418, 0.6714], ["Sr", 0.4979, 0.3758, 0.2095], ["O", 0.2357, 0.5173, 0.7929], ["O", 0.4202, 0.3163, 0.726], ["Sr", 0.6925, 0.1487, 0.2318], ["O", 0.9207, 0.1948, 0.7865], ["O", 0.3809, 0.7892, 0.8087], ["O", 0.8988, 0.9623, 0.9277], ["O", 0.43, 0.9961, 0.7857], ["Si", 0.6408, 0.3907, 0.0067], ["Sr", 0.3283, 0.4678, 0.6256], ["O", 0.0035, 0.7542, 0.6923], ["O", 0.2482, 0.6709, 0.0512], ["O", 0.9605, 0.5361, 0.8769], ["Sr", 0.3568, 0.3832, 0.8971], ["O", 0.8618, 0.5664, 0.3622], ["O", 0.3213, 0.2771, 0.2267], ["Sr", 0.5969, 0.6961, 0.5936], ["Sr", 0.1508, 0.0041, 0.435], ["O", 0.4467, 0.9532, 0.053], ["O", 0.8841, 0.0879, 0.1959], ["O", 0.1352, 0.108, 0.9857], ["O", 0.5734, 0.2623, 0.3606]]}, "run_times": ["r²SCAN and HSE06 on the channel's crystal in our DFT code (8 atoms): 26 s on 16 vCPUs (Intel Xeon).", "melt and quench of the insulator on the channel with PET-MAD, 10 runs (214 atoms): 518 to 1,277 s each on 16 vCPUs (AMD EPYC, Intel Xeon).", "r²SCAN relaxation of the stack in our DFT code, 10 runs (214 atoms): 143 to 345 s each on 16 vCPUs (AMD EPYC, Intel Xeon).", "melt, quench and vibrations of the glass with PET-MAD, on its energy's gradient, 6 runs (99 atoms): 2,998 to 3,094 s each on 4 vCPUs (AMD EPYC).", "r²SCAN relaxation of the glass in our DFT code, 6 runs (99 atoms): 210 to 465 s each on 16 vCPUs (AMD EPYC, Intel Xeon).", "levels of the glass in our DFT code, once with HSE06 and twice with dielectric-dependent PBE0, 6 runs (99 atoms): 215 to 635 s each on 16 vCPUs (AMD EPYC, Intel Xeon)."]}